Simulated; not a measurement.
{"formula": "Ba2SrO3", "space_group": "P-3m1", "property": "spin–orbit splittings at the band edges", "method": {"name": "r²SCAN with spin–orbit coupling", "program": "dft", "known_error": "In our tests on 11 semiconductors with no atom heavier than tellurium, r²SCAN's split-off energies were typically 5% under the measured ones (in Carrier and Wei, arXiv:cond-mat/0403409), while its gaps are usually too narrow, and its spin splittings have had only one test against measurement (Sakano et al., arXiv:1205.3005)."}, "notes": ["The bands, and so the gap, were made self-consistent with spin–orbit coupling, with no atom moved.", "The crystal has an inversion, which with time reversal keeps every level twofold, so no band's spins are split.", "The remaining notes are on the crystal's structure and ground state.", "The gap in r²SCAN is typically 20 to 30% too narrow, by our tests."], "values": {"r²SCAN_gap_without_the_coupling_eV": 2.77, "r²SCAN_gap_with_the_coupling_eV": 2.73, "valence_top_at": "M", "conduction_bottom_at": "M", "valence_split_off_energy_eV": 0.21, "valence_spin_splitting_meV": 0, "valence_spin_splitting_coefficient_α_eV_Å": 0, "conduction_spin_splitting_meV": 0, "conduction_spin_splitting_coefficient_α_eV_Å": 0}, "structure": {"cell": {"a": 3.822, "c": 9.419}, "sites": [["Ba", "2d", "1/3", "2/3", 0.3265], ["Sr", "1a", 0, 0, 0], ["O", "1b", 0, 0, 0.5], ["O", "2d", "1/3", "2/3", 0.8467]], "relaxed_in": "r²SCAN", "starting_structure": "a calculated one from the Open Quantum Materials Database"}, "ground_state": {"method": "r²SCAN", "program": "dft", "energy_above_hull_meV_per_atom": 21, "magnetic_order": "none"}, "notes_on_the_results": {"notes": ["Without the coupling, the valence edge at M has three levels within 107 meV. With it, the second pair of levels there lies 78 meV lower than the first, and the third 258 meV lower. That fits one threefold level which the crystal field has split, with a split-off energy of 206 meV, though the levels' orbitals weren't examined.", "Without the coupling, the conduction edge isn't a threefold level that lies clear of the other bands, so it gets no split-off energy."]}, "run_times": {"this_property": ["r²SCAN+SOC single point with band energies (6 atoms, 72 k-points, with a search for the band edges over many further k-points): 7 s on 16 vCPUs (AMD EPYC)."]}}